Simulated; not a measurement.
{"formula": "Ba2SrPbS4", "space_group": "Imma", "property": "orbital make-up of the electronic states", "method": {"name": "r²SCAN+rVV10, with Löwdin's projections of the states", "program": "our DFT code", "known_error": "In our tests on 61 crystals, our DFT code and VASP agreed within 0.05 eV on a centre and 1 point on a share nine times in ten, but another choice of orbitals often changes a share by 10 to 60% of itself, and typically moves a centre by 0.1 eV, or by 0.3 for an early metal's d and 0.7 for a metal's p."}, "notes": ["Our DFT code projects the states on free atoms' orbitals, made orthogonal by Löwdin's method, and our own script averages over energy, so counts and shares are approximate.", "A shell's centre is the mean energy of the middle 80% of its filled states, over all its element's atoms, and its marks are the means around their 10% and 90% points. Its count includes its share of the bonds, so a formally empty shell has one too.", "Energies are from the valence-band top, and states are counted down to −17 eV. A shell may have gaps between its marks, so its centre is a mean and needn't be a level. Weight in a distant band can pull a mark far out, and the centre too.", "The shares of the highest filled and the lowest empty state are means over any states that are degenerate with them. Those within 0.3 eV can differ, since a flatter band nearby can outweigh that state.", "The rest of the states lies in shells that aren't named, such as most elements' outer s, or in no orbital, as between the atoms. Most metals' empty p shells aren't projected on, so their neighbours' counts and shares take in part of that weight.", "The empty d shells of Ba and Sr are projected on for the shares, and not for the counts.", "The d shells of Ba and Sr are wide enough to take in part of the neighbours' states, so their weight in the filled states can be too high.", "These states are calculated without spin–orbit coupling, which would split Ba 5p and Pb 6p.", "The remaining notes are on the crystal's structure and ground state.", "The gap in r²SCAN+rVV10 is typically 20 to 30% too narrow, by our tests."], "values": {"filled_shells": {"Ba 5p": {"electrons_per_atom": 6.0, "centre_eV": -11.94, "lower_mark_eV": -12.7, "upper_mark_eV": -10.6}, "Pb 6s": {"electrons_per_atom": 2.0, "centre_eV": -6.45, "lower_mark_eV": -8.4, "upper_mark_eV": -1.0}, "Pb 6p": {"electrons_per_atom": 1.6, "centre_eV": null, "lower_mark_eV": null, "upper_mark_eV": -1.6}, "S 3p": {"electrons_per_atom": 5.3, "centre_eV": -1.36, "lower_mark_eV": -2.6, "upper_mark_eV": -0.6}}, "shares_within_0.3_eV_of_the_valence_band_top_percent": {"S 3p": 69, "Pb 6s": 16, "Ba 5d": 8, "Sr 4d": 3, "the rest": 3}, "shares_within_0.3_eV_of_the_conduction_band_bottom_percent": {"Ba 5d": 68, "Sr 4d": 23, "S 3p": 4, "the rest": 5}, "shares_of_the_highest_filled_state_percent": {"S 3p": 72, "Pb 6s": 17, "Ba 5d": 4, "Sr 4d": 4, "the rest": 3}, "shares_of_the_lowest_empty_state_percent": {"Ba 5d": 67, "Sr 4d": 25, "S 3p": 4, "the rest": 4}}, "structure": {"cell": {"a": 8.735, "b": 8.765, "c": 12.369}, "sites": [["Ba", "4a", 0, 0, 0], ["Ba", "4c", 0.25, 0.25, 0.25], ["Sr", "4d", 0.25, 0.25, 0.75], ["Pb", "4b", 0, 0, 0.5], ["S", "8h", 0, 0.0098, 0.7459], ["S", "8i", 0.2422, 0.25, 0.505]], "relaxed_in": "r²SCAN+rVV10", "starting_structure": "a calculated one from the Alexandria database"}, "ground_state": {"method": "r²SCAN+rVV10", "program": "our DFT code", "energy_above_hull_meV_per_atom": 18, "magnetic_order": "none"}, "notes_on_the_results": {"notes": ["Part of Pb 6p lies far down, among the s bands, which pull its lower mark down to −11.3 eV, and can pull its centre too, which comes out at −3.10 eV, so neither is given as a value.", "The highest energy at which Ba 5p holds most of the states is −11.63 eV, with no empty range between that and the next filled states."]}, "run_times": {"this_property": ["Our DFT code, r²SCAN+rVV10 single point with density of states, 2 runs (16 atoms, 4×4×4 k-mesh, 8×8×8 k-mesh for the density of states): 50 to 64 s each on 16 vCPUs (Intel Xeon).", "Of these, the runs added for the analysis of the shells (methods run: r²SCAN+rVV10) used 17 vCPU-minutes.", "Of these, the runs added for the analysis of the band edges (methods run: r²SCAN+rVV10) used 13 vCPU-minutes.", "A calculation may also rest on runs that weren't added for it."]}}